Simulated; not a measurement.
{"material": "amorphous Tb₀.₈Mg₀.₂O₁.₄ on GaN", "family": "amorphous insulators on GaN and silicon carbide", "design": {"channel": "GaN", "host": "Tb", "guest": "Mg", "share": 0.2, "nitrogen": 0}, "what": "one cell of amorphous Tb₀.₈Mg₀.₂O₁.₄", "formula": "Mg8Tb32O56", "method": "Quenched from the melt with the learned potential PET-MAD, which also gave the vibrations, and relaxed with its cell in r²SCAN (our DFT code). The gap with vibrations is from one snapshot, so its difference from the gap at rest is noisy. A gap is at Γ. It passes over one filled level for every 20 anions, and up to as many empty ones that are spread over fewer than ten atoms. The optical permittivity is from r²SCAN in VASP.", "check_against_measurements": {"summary": "Barriers for holes were compared with 18 photoemission values from three groups, mostly of simple oxides on GaN. A change of insulator within one group's values was 0.63 eV off, against 1.03 eV for predicting no change, but among the metal oxides alone it was hardly better than predicting no change. Barriers for electrons failed the same check (1.6 eV off, no better than no change), and oxynitrides, the interface's own dipole and the other properties are unchecked.", "properties": {"barrier for holes": {"bar": "missed, with an error in a change of 0.63 eV, where 0.5 was allowed and predicting no change gives 1.03", "least_change_taken_as_resolved": "0.65 eV"}}, "failed": {"barrier for electrons": "an error in a change of 1.63 eV, against a bar of 0.50 and 1.60 for predicting no change"}}, "known_limit": "Against 12 measured cases on GaN and SiC, ten of this method's conduction edges were within about 0.8 eV, as often high as low. MgO's was about 3 eV too low, and that of an oxide of Al and Ti 1.5 eV too high. So a change in the barrier for electrons between insulators was no better than predicting none. Where our DFT code holds a lanthanide's 4f shell in the core, it uses pslibrary's PAW files with an added f projector. That projector was set by agreement with VASP, so a repeat in VASP isn't wholly independent.", "caveats": ["The learned potential treated Tb as Y. DFT has Tb with its 4f shell in the core, so the edges leave out any 4f levels.", "By our own rule, a cell is partly crystallised if its cations' strongest Bragg peak is over half a perfect crystal's. Glassy ones have 0.15 to 0.4 of it, and some lie between.", "The hybrid's gaps of these glasses can miss those of real films by about 2 eV either way. Silica's is 9.9 eV against a measured 8.9 (Afanas'ev and Stesmans, 2000), and MgO's barriers on GaN are 2.3 eV for holes and 0.1 for electrons, against a measured 1.2 and 2.8 (Supardan and colleagues, 2019)."], "quench_ps": 14.1, "partly_crystallised": false, "density_g_cm3": 7.049, "optical_permittivity_zz": 3.59, "gap_ev": {"r2scan": 3.803, "hse06": 4.768, "dielectric_dependent_pbe0": 5.752, "dielectric_dependent_pbe0_with_vibrations": 5.498}, "cations": {"Mg": {"anions_around": 4.125, "median_bond_angstrom": 2.005}, "Tb": {"anions_around": 6.062, "median_bond_angstrom": 2.296}}, "largest_force_left_ev_angstrom": 0.023, "structure_from_learned_potential": {"lattice_angstrom": [[11.325, 0.0, 0.0], [0.0, 11.325, 0.0], [0.0, 0.0, 11.325]], "sites_fractional": [["O", 0.8567, 0.1929, 0.7927], ["Tb", 0.9557, 0.7119, 0.2146], ["Tb", 0.1891, 0.8951, 0.1851], ["O", 0.026, 0.6889, 0.5883], ["Tb", 0.1981, 0.1635, 0.8454], ["Tb", 0.2512, 0.0656, 0.5805], ["O", 0.6789, 0.5251, 0.1388], ["O", 0.6611, 0.3475, 0.325], ["O", 0.3644, 0.1213, 0.4295], ["O", 0.1027, 0.0729, 0.2253], ["Tb", 0.517, 0.3538, 0.8432], ["O", 0.344, 0.5235, 0.1781], ["Tb", 0.1744, 0.7817, 0.5109], ["O", 0.1782, 0.5345, 0.9272], ["Tb", 0.7229, 0.0916, 0.6833], ["Mg", 0.4874, 0.8598, 0.6034], ["Tb", 0.7454, 0.8475, 0.4432], ["O", 0.8014, 0.6929, 0.3422], ["Tb", 0.6001, 0.411, 0.5141], ["O", 0.8883, 0.2301, 0.2912], ["Tb", 0.4782, 0.1469, 0.092], ["Mg", 0.6629, 0.6594, 0.243], ["O", 0.4627, 0.7352, 0.9297], ["O", 0.2558, 0.838, 0.0108], ["O", 0.943, 0.4948, 0.8342], ["Tb", 0.2804, 0.365, 0.038], ["O", 0.021, 0.7554, 0.8274], ["O", 0.558, 0.8427, 0.4427], ["Tb", 0.2857, 0.6438, 0.0387], ["O", 0.4982, 0.4575, 0.6767], ["Mg", 0.4758, 0.0664, 0.8233], ["O", 0.3732, 0.2175, 0.9283], ["O", 0.2583, 0.629, 0.4351], ["O", 0.8115, 0.982, 0.3113], ["O", 0.4083, 0.4858, 0.9331], ["O", 0.3421, 0.8822, 0.5083], ["O", 0.7076, 0.4159, 0.8552], ["O", 0.553, 0.723, 0.6931], ["Tb", 0.4235, 0.6932, 0.3848], ["Tb", 0.4466, 0.9785, 0.3431], ["Tb", 0.8574, 0.3755, 0.7174], ["Mg", 0.1252, 0.3146, 0.5471], ["O", 0.8966, 0.5996, 0.0643], ["O", 0.8042, 0.9361, 0.8077], ["O", 0.3606, 0.8071, 0.2491], ["Tb", 0.9, 0.5838, 0.497], ["O", 0.5683, 0.9697, 0.7049], ["Tb", 0.9304, 0.8522, 0.6764], ["Tb", 0.8263, 0.4195, 0.2357], ["O", 0.3525, 0.0186, 0.1716], ["O", 0.139, 0.6784, 0.1667], ["O", 0.1097, 0.9272, 0.6293], ["O", 0.5869, 0.3011, 0.0519], ["O", 0.5539, 0.9878, 0.9749], ["O", 0.6868, 0.2331, 0.5475], ["Tb", 0.0886, 0.5861, 0.7442], ["Mg", 0.9132, 0.0449, 0.8879], ["O", 0.0067, 0.4365, 0.6027], ["O", 0.2539, 0.7005, 0.7225], ["O", 0.7443, 0.6833, 0.8662], ["Mg", 0.8954, 0.7374, 0.9456], ["O", 0.5935, 0.0771, 0.2438], ["O", 0.113, 0.1509, 0.466], ["O", 0.3785, 0.2816, 0.186], ["Tb", 0.2386, 0.213, 0.313], ["O", 0.9712, 0.5286, 0.3212], ["Mg", 0.7471, 0.5416, 0.975], ["Tb", 0.9897, 0.0316, 0.3888], ["O", 0.22, 0.368, 0.4158], ["Tb", 0.7224, 0.1679, 0.3633], ["O", 0.1088, 0.2799, 0.9669], ["O", 0.8447, 0.099, 0.0383], ["O", 0.8713, 0.347, 0.0668], ["Tb", 0.7437, 0.2457, 0.9557], ["O", 0.8924, 0.8422, 0.085], ["Tb", 0.6276, 0.8369, 0.8417], ["O", 0.6159, 0.809, 0.1724], ["Tb", 0.4536, 0.8572, 0.0766], ["O", 0.0687, 0.8533, 0.3505], ["O", 0.0787, 0.0177, 0.8865], ["O", 0.7964, 0.737, 0.5936], ["O", 0.605, 0.1836, 0.8165], ["Tb", 0.1898, 0.8702, 0.8265], ["Tb", 0.4169, 0.6147, 0.7762], ["Tb", 0.7457, 0.9534, 0.1356], ["Tb", 0.0184, 0.4622, 0.0046], ["O", 0.5542, 0.5582, 0.3591], ["Mg", 0.7041, 0.6304, 0.6981], ["O", 0.7514, 0.4942, 0.5934], ["O", 0.205, 0.232, 0.6748], ["O", 0.317, 0.0145, 0.7703], ["Tb", 0.522, 0.4269, 0.1985], ["Tb", 0.9985, 0.1996, 0.1229], ["O", 0.843, 0.9907, 0.547], ["Tb", 0.1759, 0.5104, 0.3013], ["O", 0.1264, 0.3616, 0.1744]]}, "structure_after_r2scan": {"lattice_angstrom": [[11.343, -0.046, -0.184], [-0.046, 11.55, 0.138], [-0.184, 0.138, 11.11]], "sites_fractional": [["O", 0.8564, 0.1878, 0.7946], ["Tb", 0.9615, 0.7124, 0.2089], ["Tb", 0.186, 0.9149, 0.1742], ["O", 0.0218, 0.6959, 0.5805], ["Tb", 0.1944, 0.1547, 0.8533], ["Tb", 0.2467, 0.0701, 0.582], ["O", 0.6853, 0.5245, 0.1309], ["O", 0.6577, 0.3384, 0.3239], ["O", 0.363, 0.1251, 0.4345], ["O", 0.1073, 0.08, 0.2319], ["Tb", 0.5197, 0.3528, 0.8477], ["O", 0.3642, 0.5514, 0.2095], ["Tb", 0.1802, 0.7815, 0.507], ["O", 0.1921, 0.5284, 0.9174], ["Tb", 0.7179, 0.0906, 0.6869], ["Mg", 0.4802, 0.8551, 0.6042], ["Tb", 0.7312, 0.8501, 0.4265], ["O", 0.8098, 0.702, 0.3341], ["Tb", 0.5999, 0.4088, 0.5128], ["O", 0.8867, 0.2356, 0.2935], ["Tb", 0.4845, 0.1502, 0.1022], ["Mg", 0.673, 0.6547, 0.2356], ["O", 0.4577, 0.7369, 0.933], ["O", 0.2515, 0.8275, 0.0139], ["O", 0.9454, 0.4944, 0.8377], ["Tb", 0.278, 0.3589, 0.0294], ["O", 0.0196, 0.7539, 0.8204], ["O", 0.5436, 0.8328, 0.4428], ["Tb", 0.2924, 0.6378, 0.0449], ["O", 0.4974, 0.4633, 0.6805], ["Mg", 0.4755, 0.063, 0.8267], ["O", 0.3727, 0.2173, 0.932], ["O", 0.266, 0.63, 0.4405], ["O", 0.8233, 0.9834, 0.3044], ["O", 0.4214, 0.4825, 0.9554], ["O", 0.3333, 0.8999, 0.52], ["O", 0.711, 0.4108, 0.8508], ["O", 0.5439, 0.721, 0.6965], ["Tb", 0.4269, 0.6759, 0.362], ["Tb", 0.4356, 0.9763, 0.3519], ["Tb", 0.859, 0.3739, 0.7162], ["Mg", 0.1212, 0.3163, 0.5513], ["O", 0.8952, 0.609, 0.0549], ["O", 0.8044, 0.93, 0.8103], ["O", 0.3478, 0.8164, 0.2521], ["Tb", 0.8924, 0.5903, 0.4926], ["O", 0.5613, 0.9662, 0.7082], ["Tb", 0.9233, 0.8533, 0.6674], ["Tb", 0.8238, 0.4145, 0.2397], ["O", 0.35, 0.0229, 0.1649], ["O", 0.1266, 0.628, 0.1429], ["O", 0.0862, 0.9392, 0.5857], ["O", 0.5954, 0.2988, 0.0532], ["O", 0.5599, 0.9872, 0.9844], ["O", 0.6977, 0.2414, 0.5563], ["Tb", 0.0856, 0.5845, 0.74], ["Mg", 0.913, 0.0391, 0.8927], ["O", 0.0072, 0.4414, 0.6016], ["O", 0.2511, 0.7062, 0.7164], ["O", 0.7409, 0.6796, 0.8573], ["Mg", 0.8904, 0.7429, 0.9352], ["O", 0.5924, 0.0672, 0.2609], ["O", 0.109, 0.1616, 0.4639], ["O", 0.3837, 0.2878, 0.1863], ["Tb", 0.2393, 0.2235, 0.3172], ["O", 0.9694, 0.5281, 0.321], ["Mg", 0.7582, 0.5366, 0.9655], ["Tb", 0.9995, 0.0195, 0.4004], ["O", 0.2274, 0.3701, 0.4287], ["Tb", 0.7304, 0.1625, 0.3736], ["O", 0.1082, 0.2747, 0.9699], ["O", 0.8513, 0.0999, 0.0423], ["O", 0.8778, 0.3567, 0.0663], ["Tb", 0.7497, 0.2458, 0.9566], ["O", 0.8908, 0.8448, 0.0765], ["Tb", 0.6238, 0.8316, 0.8447], ["O", 0.6146, 0.8063, 0.1834], ["Tb", 0.4515, 0.86, 0.0815], ["O", 0.0791, 0.8458, 0.3304], ["O", 0.077, 0.0047, 0.8847], ["O", 0.787, 0.7407, 0.5842], ["O", 0.6007, 0.1822, 0.8184], ["Tb", 0.1912, 0.8622, 0.83], ["Tb", 0.4115, 0.6114, 0.7797], ["Tb", 0.7478, 0.9537, 0.1301], ["Tb", 0.0286, 0.4815, 0.0201], ["O", 0.5768, 0.5547, 0.36], ["Mg", 0.6944, 0.6321, 0.6889], ["O", 0.7499, 0.4971, 0.5935], ["O", 0.2, 0.2307, 0.6823], ["O", 0.3117, 0.0114, 0.7784], ["Tb", 0.527, 0.4309, 0.1902], ["Tb", 0.999, 0.2074, 0.1285], ["O", 0.8208, 0.9956, 0.5394], ["Tb", 0.1738, 0.5105, 0.3122], ["O", 0.1377, 0.3632, 0.1796]]}, "run_times": ["r²SCAN and HSE06 on the channel's crystal in our DFT code (4 atoms): 11 s on 16 vCPUs (Intel Xeon).", "melt, quench and vibrations of the glass with PET-MAD, 6 runs (96 atoms): 1,300 to 1,656 s each on 4 vCPUs (AMD EPYC).", "r²SCAN relaxation of the glass in our DFT code, 6 runs (96 atoms): 92 to 637 s each on 16 vCPUs (AMD EPYC, Intel Xeon).", "levels of the glass in our DFT code, once with HSE06 and twice with dielectric-dependent PBE0, 6 runs (96 atoms): 209 to 349 s each on 16 vCPUs (AMD EPYC, Intel Xeon).", "melt and quench of the insulator on the channel with PET-MAD, 10 runs (285 atoms): 995 to 2,160 s each on 16 vCPUs (AMD EPYC, Intel Xeon).", "r²SCAN relaxation of the stack in our DFT code, 10 runs (375 atoms): 331 to 1,245 s each on 16 vCPUs (AMD EPYC, Intel Xeon)."]}